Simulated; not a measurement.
{"title": "the first reaction of H• near the Si–N back bond (to *NH) of (*N)₂(*NH)SiF, on amorphous Si₃N₄ with 4.3 F and 4.3 NH per nm², at site 2", "sort": "an etchant's first reaction at a bond", "process": "chemical etching, by neutral molecules or atoms in a vacuum, with no ions, light or solvent", "equation": "the surface + H(g) → H (on its neighbour N68), with none of the surface's bonds parted", "notation": "A star marks an atom that is bound to the rest of the solid, a dot a dangling bond, and (g) one molecule or atom in the gas.", "surface": "amorphous Si₃N₄ with 4.3 F and 4.3 NH per nm². The values are those of this slab's site 2 alone, and a glass's other sites can differ widely, even with the same formula.", "molecules": ["H, hydrogen atom"], "method": {"slab": "The slab was cut from a glass that learned NEP potentials quenched from the melt, and that r²SCAN+rVV10 relaxed to zero stress. Its lower part is held, and the cut bonds there are capped with H. The learned PET-MAD-S 1.6 annealed both the glass and the slab's top, and r²SCAN+rVV10 then chose among several forms. For this record DFT relaxed all but the 39 held atoms of the slab's 95 (Si₃₁N₄₁H₁₈F₅), in a periodic cell of 10.73 by 10.87 Å at 87° (1.16 nm²) that is 22.5 Å high. The cell's sides and the held atoms' places were set beforehand, with our DFT code, another plane-wave PAW code.", "dft": "Plane-wave PAW DFT in VASP 6.6.1, with a cutoff of 500 eV, the Γ point alone, Gaussian smearing of 0.01 eV and a dipole correction. Each gas is one molecule in a box, at the same cutoff. The PAW datasets are VASP's F_GW_new, H_GW, N_GW_new and Si, whose projectors are applied in real space on slabs. Structures were converged on r²SCAN+rVV10's own forces, to 0.03 eV/Å unless a doubt says otherwise, by our optimiser, in which a learned potential only chooses the next point. Each energy is then a single point from a fresh start, with its total moment held at a whole number. Where a closed shell on a slab had orbitals that polarise easily, or a narrow gap, a start with opposed moments was tried too, and a triplet if that won, if the gap was narrow or, in r²SCAN+rVV10, if one atom had filled and empty levels close together. A molecule with a small gap was tried at other total moments. Other methods began from r²SCAN+rVV10's moments, and on a slab kept an open shell's total. The lowest state is given, and that search can miss a lower one. The values in HSE06-D3(BJ), rev-vdW-DF2 and RPBE are such single points on r²SCAN+rVV10's structures, and not those methods' own minima or saddles. RPBE has no dispersion term, so can put a state that dispersion binds, as it does a large adsorbed molecule, far too high. Short launches in RPBE start each run, seed its spins, and print the charges of r²SCAN+rVV10's orbitals, which they then hold still. Their energies and forces, of which VASP can warn, aren't used. HSE06's exact exchange is on VASP's coarser grid (PRECFOCK = Fast), which by an estimate puts about 1% of such cases off by 0.02 to 0.05 eV, or over 10% of a small value.", "search": "Paths were searched with the potential PET-MAD (PET-MAD-S 1.6, learned from r²SCAN without spin), with D3(BJ) added. From 2 choices of reacting atoms it relaxed 80 poses with the bonds half made, tried to climb from 16 of them to saddles, and drove the bonds from 26 other starts, and found 0 paths. The choices were of these sorts: at the reacting atom; at its neighbour. One of the lowest paths was then tried in DFT. Each saddle has a negative curvature in DFT, and was followed down on both sides. A lower path, or another reaction altogether, may exist. Any barrier between the gas and the path's start wasn't searched for in DFT. Beside those counts, a second search from 40 new starts, with another learned potential, offered DFT one further path. The path that is given came from it. Paths that begin after some other reaction were refused.", "clusters": "A value “on a cluster” is the slab's in HSE06-D3(BJ), plus the named method's less HSE06-D3(BJ)'s on H8NSi2, which is cut from each structure around the reacting atoms, with H on its 6 cut bonds. A gas is its own cluster. Those runs are PySCF's, all-electron and scalar-relativistic (X2C), with density fitting and no counterpoise correction. The functionals are in x2c-TZVPPall with added diffuse functions, and the VV10 and rVV10 terms are evaluated on densities that were converged without them. CCSD(T) is on restricted Hartree–Fock orbitals in x2c-TZVPPall, with a frozen core, and without the empty natural orbitals that MP2 and HSE06 hardly fill. MP2 adds those orbitals and the step to x2c-QZVPPall with diffuse functions, without extrapolating. Whatever the cluster leaves out, such as most of a molecule's binding by dispersion, stays the hybrid's. As a test of the cut, the change from r²SCAN+rVV10 to HSE06-D3(BJ) in the barrier differs by 0.00 eV between cluster and slab, or 0% of that value. In six steps of deposition, ωB97M-V's values on a cluster lay a mean 0.07 eV (6%) from its values on the whole slab in our DFT code, mostly binding more, and 0.19 eV (25%) for one adsorption.", "zero_point_terms": "They are harmonic, from the vibrations of 5 atoms at and around the reacting bonds, with all the others held. DFT's are from central differences of 0.03 Å, which soften the turning of an X–H, so that a free H₂'s or HF's reads up to about 200i cm⁻¹. "}, "known_errors": ["For five abstractions of H from silanes and germane by H or Br atoms in the gas, whose measured activation energies are 0.03 to 0.22 eV, r²SCAN+rVV10 and HSE06-D3(BJ) gave no barrier, and CCSD(T) on r²SCAN+rVV10's paths was 67% too low, so all missed our mark. The highest step of one atom's removal didn't predict the measured activation energies of eight whole etches of Si and SiO₂, and missed our mark. Three of those, all by halogens or their atoms, had a stage for which no path to a stable product was found, and the other five were off by 0.8 eV on average (about 80%). These checks, and any counts of repeated searches, are from calculations in our DFT code, another code. The quickest 26 of 28 steps that were searched afresh in both codes had the same sort of outcome, though in one a search found only a part of the path. Their r²SCAN+rVV10 barriers and other energies differed by a mean 0.018 eV (under 2%), and by at most 0.05 eV but for two reaction energies (0.13 and 0.28 eV), whose searches probably found different products. The other 2 weren't compared.", "In a random 44 steps with a whole barrier, a harder search from another seed moved that by a mean 0.04 eV (3%), and lowered no highest saddle by over 0.05 eV, but in two it found only a barrier 0.3 or 0.5 eV (5 or 48%) higher. Of eight with a partial or stray path, it lowered one by 1.05 eV (75% of those barriers' mean). Of 11 with no barrier, it gave a saddle in one. ", "Energies are electronic ones, extrapolated to no smearing, with no zero-point, thermal or entropy terms and no spin–orbit coupling. They hold for this slab and coverage, and the slab's size wasn't varied for this case.", "Only this bond was searched, so the etchant may react more easily at another. "], "doubts": ["Semilocal DFT spreads an unpaired electron too widely, which usually lowers a radical's barriers, and can remove them.", "This is one patch of 1.2 nm² of one glass, whose sites differ from each other and from other patches'. Its top has tetrahedra that share an edge, which may be unusually reactive."], "reacting_bonds": {"mechanism_searched": "A search for the cleavage of just this bond found no path from the whole etchant and surface. So this one asked only for the radical's binding to either of its atoms, and the equation tells what followed.", "how_the_search_began": "at its neighbour", "bonds_to_form": ["N68–H96"]}, "outcome": "One saddle was found on the path.", "values": [{"quantity": "barrier", "definition": "The energy of the saddle less that of the path's start.", "eV": {"r²SCAN+rVV10": 0.75, "CCSD(T) on a cluster": 1.0, "HSE06-D3(BJ)": 0.84, "rev-vdW-DF2": 0.54, "RPBE": 0.6, "ωB97M-V on a cluster": 0.96}, "agreement": "The slab's 3 methods with dispersion span 0.30 eV, or 40% of r²SCAN+rVV10's value.", "zero_point_term_to_add_eV": {"r²SCAN+rVV10": 0.04}}, {"quantity": "saddle's energy from the gas", "definition": "The energy of the saddle less that of the reactants apart. It's negative where the saddle lies below the gas's level.", "eV": {"r²SCAN+rVV10": 0.64, "CCSD(T) on a cluster": 0.99, "HSE06-D3(BJ)": 0.82, "rev-vdW-DF2": 0.43, "RPBE": 0.73, "ωB97M-V on a cluster": 0.98}, "agreement": "The slab's 3 methods with dispersion agree on the sign, and span 0.39 eV, or 61% of r²SCAN+rVV10's value. RPBE, without dispersion, has the same sign as r²SCAN+rVV10.", "zero_point_term_to_add_eV": {"r²SCAN+rVV10": 0.09}}, {"quantity": "reverse barrier", "definition": "The energy of the saddle less that of the path's end.", "eV": {"r²SCAN+rVV10": 1.4, "CCSD(T) on a cluster": null, "HSE06-D3(BJ)": 1.56, "rev-vdW-DF2": 1.26, "RPBE": 1.33, "ωB97M-V on a cluster": null}, "agreement": "The slab's 3 methods with dispersion span 0.30 eV, or 21% of r²SCAN+rVV10's value.", "zero_point_term_to_add_eV": {"r²SCAN+rVV10": -0.25}}, {"quantity": "largest rise", "definition": "Each method's own largest rise from one state to a later one, between the reactants and the products, among the states that it calculated. In r²SCAN+rVV10 it's from the path's start to the saddle.", "eV": {"r²SCAN+rVV10": 0.75, "CCSD(T) on a cluster": 1.0, "HSE06-D3(BJ)": 0.84, "rev-vdW-DF2": 0.54, "RPBE": 0.73, "ωB97M-V on a cluster": 0.98}, "agreement": "The slab's 3 methods with dispersion span 0.30 eV, or 40% of r²SCAN+rVV10's value.", "zero_point_term_to_add_eV": {"r²SCAN+rVV10": 0.04}}, {"quantity": "adsorption energy", "definition": "The energy of the path's start less that of the reactants apart. It's negative where the gas binds, before it reacts. Only places near the reacting sites were searched.", "eV": {"r²SCAN+rVV10": -0.11, "CCSD(T) on a cluster": -0.01, "HSE06-D3(BJ)": -0.02, "rev-vdW-DF2": -0.11, "RPBE": 0.13, "ωB97M-V on a cluster": 0.02}, "agreement": "The slab's 3 methods with dispersion agree on the sign, and span 0.09 eV, or 82% of r²SCAN+rVV10's value. RPBE, without dispersion, has the opposite sign to r²SCAN+rVV10.", "zero_point_term_to_add_eV": {"r²SCAN+rVV10": 0.04}}, {"quantity": "reaction energy", "definition": "The energy of the path's end less that of the reactants apart. It's negative where the step releases energy. The product is the minimum in which this path ends, and may not be the lowest.", "eV": {"r²SCAN+rVV10": -0.76, "CCSD(T) on a cluster": null, "HSE06-D3(BJ)": -0.74, "rev-vdW-DF2": -0.83, "RPBE": -0.61, "ωB97M-V on a cluster": null}, "agreement": "The slab's 3 methods with dispersion agree on the sign, and span 0.09 eV, or 12% of r²SCAN+rVV10's value. RPBE, without dispersion, has the same sign as r²SCAN+rVV10.", "zero_point_term_to_add_eV": {"r²SCAN+rVV10": 0.33}}], "rate_constants": {"about": "log₁₀ of rates in s⁻¹ over one saddle at one site, by harmonic transition-state theory. Each takes its method's energies, and r²SCAN+rVV10's quantum vibrations of the atoms that the zero-point terms cover, with those under 50 cm⁻¹ raised to that. The spread is that of the methods with dispersion. It isn't the whole error, since tunnelling, other paths, anharmonic motion and the other atoms' entropy are left out. None is given where a barrier is too low for the theory, or from a molecule that the method binds by under 3kT. They haven't been checked against measurements, and aren't rates of growth or etching.", "tables": [{"of": "From the gas over the saddle. It's for a free site and an ideal gas at 1 Torr, and holds while adsorbed molecules mostly desorb again. None is given where they would mostly fill the site.", "rates": [{"celsius": 25, "log10_per_second": {"r²SCAN+rVV10": -6.9, "CCSD(T) on a cluster": -12.8, "HSE06-D3(BJ)": -9.9, "rev-vdW-DF2": -3.3, "RPBE": -8.4, "ωB97M-V on a cluster": -12.6}, "spread_in_decades": 9.5}, {"celsius": 250, "log10_per_second": {"r²SCAN+rVV10": -1.9, "CCSD(T) on a cluster": -5.2, "HSE06-D3(BJ)": -3.6, "rev-vdW-DF2": 0.2, "RPBE": -2.7, "ωB97M-V on a cluster": -5.1}, "spread_in_decades": 5.4}, {"celsius": 600, "log10_per_second": {"r²SCAN+rVV10": 0.8, "CCSD(T) on a cluster": -1.2, "HSE06-D3(BJ)": -0.3, "rev-vdW-DF2": 2.0, "RPBE": 0.3, "ωB97M-V on a cluster": -1.2}, "spread_in_decades": 3.2}]}, {"of": "Backwards from the path's end over the saddle.", "rates": [{"celsius": 25, "log10_per_second": {"r²SCAN+rVV10": -6.7, "HSE06-D3(BJ)": -9.4, "rev-vdW-DF2": -4.3, "RPBE": -5.6}, "spread_in_decades": 5.1}, {"celsius": 250, "log10_per_second": {"r²SCAN+rVV10": 2.0, "HSE06-D3(BJ)": 0.4, "rev-vdW-DF2": 3.3, "RPBE": 2.6}, "spread_in_decades": 2.9}, {"celsius": 600, "log10_per_second": {"r²SCAN+rVV10": 6.7, "HSE06-D3(BJ)": 5.7, "rev-vdW-DF2": 7.5, "RPBE": 7.0}, "spread_in_decades": 1.8}]}]}, "notes": ["CCSD(T) on a cluster gave no energy for the path's end. A closed shell or a doublet on the cluster can't stand for the slab's spin.", "ωB97M-V on a cluster gave no energy for the path's end. A closed shell or a doublet on the cluster can't stand for the slab's spin."], "states": {"about": "All of these are r²SCAN+rVV10's, unless a key names another method. An atom's number is its place in the cell, and a bonded neighbour is any atom within about 1.3 times the sum of the covalent radii, which at a saddle can be a mere contact. Energies count from the surface before the step, with any arriving gas far away. An imaginary wavenumber is from DFT's curvature along a direction that the optimiser's model gave, so its size is roughly a lower limit. Stiff vibrations are the harmonic ones above 1300 cm⁻¹, of the atoms around the reacting bonds alone. An atom's moment is that within its Voronoi cell. A slab's gap and edges are those of the whole thin slab at its k-points, surface states and underside included, so they aren't the material's own. The dipole is the whole cell's, and is positive where its positive end is on top. Bader's charges are from VASP's smooth valence density, in basins that critic2 found, and in tests lay up to 0.23 e from those of our DFT code (about 6% of Si's, and 10% of H's). ", "in_order": [{"state": "the surface before the step", "is": "a minimum", "stiff_vibrations_per_cm": [3590], "bonded_neighbours_Å": {"N68": "H87 1.01, Si62 1.69, Si46 1.71"}, "bader_charges_e": {"N68": -1.99}, "gap_eV": {"r²SCAN+rVV10": 4.04, "HSE06-D3(BJ)": 4.96}, "band_edges_from_the_vacuum_eV": {"r²SCAN+rVV10": {"highest_filled": -6.24, "lowest_empty": -2.2}, "HSE06-D3(BJ)": {"highest_filled": -6.93, "lowest_empty": -1.96}}, "dipole_e_Å": -0.63}, {"state": "the arriving gas", "is": "an atom of H", "bonded_neighbours_Å": {"H96": "none"}, "bader_charges_e": {"H96": 0.0}, "moments_muB": {"molecule": 1.0, "H96": 1.0}}, {"state": "the path's start", "is": "a minimum", "energy_eV": -0.11, "lengths_Å": {"N68–H96": 3.05}, "stiff_vibrations_per_cm": [3572], "bonded_neighbours_Å": {"N68": "H87 1.01, Si62 1.69, Si46 1.70", "H96": "none"}, "bader_charges_e": {"N68": -2.02, "H96": -0.03}, "moments_muB": {"cell": 1.0, "H96": 0.87}, "gap_eV": {"r²SCAN+rVV10": 3.6, "HSE06-D3(BJ)": 4.75}, "dipole_e_Å": -0.68}, {"state": "the saddle", "is": "a saddle", "energy_eV": 0.64, "lengths_Å": {"N68–H96": 1.4}, "imaginary_wavenumber_per_cm": 1617, "stiff_vibrations_per_cm": [3402], "bonded_neighbours_Å": {"N68": "H87 1.02, Si62 1.75, Si46 1.79", "H96": "none"}, "bader_charges_e": {"N68": -1.8, "H96": 0.06}, "moments_muB": {"cell": 1.0, "H96": 0.51, "Si62": 0.15}, "gap_eV": {"r²SCAN+rVV10": 1.04, "HSE06-D3(BJ)": 1.4}, "dipole_e_Å": -0.78}, {"state": "the path's end", "is": "a minimum", "energy_eV": -0.76, "lengths_Å": {"N68–H96": 1.02}, "stiff_vibrations_per_cm": [1550, 3362, 3425], "bonded_neighbours_Å": {"N68": "H96 1.02, H87 1.02, Si46 1.82, Si62 1.86", "H96": "N68 1.02"}, "bader_charges_e": {"N68": -1.72, "H96": 0.49}, "moments_muB": {"cell": 1.0, "Si62": 0.5, "N48": 0.11}, "gap_eV": {"r²SCAN+rVV10": 1.83, "HSE06-D3(BJ)": 2.34}, "dipole_e_Å": -0.57}]}, "structures": {"about": "Positions in Å of the reacting groups and the atoms that hold them, with the vacuum along +z. The minima and saddles are r²SCAN+rVV10's. The slab is periodic in its plane, so two bonded atoms may be printed a cell apart.", "the path's start": "Si46 7.83 -0.53 11.52; Si62 6.47 1.74 12.49; N68 7.36 0.37 12.88; H87 7.51 -0.03 13.80; H96 9.58 -0.41 14.82", "the saddle": "Si46 7.82 -0.50 11.48; Si62 6.44 1.78 12.42; N68 7.38 0.40 12.96; H87 6.83 -0.27 13.50; H96 8.39 0.44 13.94", "the path's end": "Si46 7.82 -0.52 11.45; Si62 6.34 1.96 12.16; N68 7.23 0.47 12.85; H87 6.62 -0.16 13.39; H96 7.98 0.77 13.49"}, "run_times": ["search for the step's paths with the learned potential PET-MAD and D3(BJ), 2 runs (96 atoms): 2,339 to 4,556 s each on 16 vCPUs (AMD EPYC, Intel Xeon).", "starts for a second search with the learned potential PET-MAD and D3(BJ), 2 runs (96 atoms): 303 to 366 s each on 8 vCPUs (AMD EPYC).", "searches for saddles and their ends with a learned potential, and not DFT, 2 runs (96 atoms): 20 to 32 s each on one shared H100.", "search for the lowest product with the learned potential PET-MAD and D3(BJ) (96 atoms): 289 s on 16 vCPUs (AMD EPYC).", "single points on a second search's paths with the learned potential PET-MAD and D3(BJ) (96 atoms): 61 s on 4 vCPUs (AMD EPYC).", "single points of a molecule or a capped cluster in HSE06-D3(BJ), ωB97M-V, r²SCAN+rVV10, in a triple-zeta basis, in PySCF, 4 runs (1 to 11 atoms): 7 to 82 s each on 8 vCPUs (AMD EPYC, Intel Xeon).", "CCSD(T) of a molecule or a capped cluster in a triple-zeta basis, with MP2 in a quadruple-zeta one, in PySCF, 4 runs (1 to 11 atoms): 4 to 87 s each on 8 vCPUs (AMD EPYC).", "search for open lines to the bond with the learned potential PET-MAD and D3(BJ) (96 atoms): 358 s on 16 vCPUs (Intel Xeon)."]}